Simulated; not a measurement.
{"about": "The threshold displacement energy is the least kinetic energy that one atom of a crystal has to be given for a defect to be left behind. It decides which ions and electrons damage the crystal in plasma etching, ion implantation and electron microscopy, and it depends strongly on the direction of the kick.", "case": "S, bonded to 3 W, in WS2 (2H structure), kicked in one direction (random direction 4, along [−0.11 −0.89 1 −0.55], 104° from pointing at a bonded neighbour)", "series": ["Displacing S, bonded to 3 W, in WS2 (2H structure), as the kick's direction (indexed in hexagonal axes) changes", "Displacing an atom X, bonded to 3 A, in crystals AX2 of the 2H structure, with the kick's direction fixed (random direction 4, along [−0.11 −0.89 1 −0.55], 104° from pointing at a bonded neighbour), as the crystal changes"], "method": "Born–Oppenheimer molecular dynamics in r²SCAN, in VASP (plane waves to 300 eV, the PAW files W_sv, S, the Γ point alone, no spin, and Gaussian smearing of 0.1 eV), in a cell of 150 atoms at the lattice constants of r²SCAN+rVV10. One atom of the relaxed crystal is given the kick, and our own velocity Verlet integrator moves the atoms on VASP's forces. Friction on the half of the atoms that lie farthest from the kick stands in for the rest of the crystal. A trajectory ends once every atom is back on a site of its own element, though not necessarily its first one, or once the damage has stopped changing. What is left is then relaxed, and counts as damage if an atom is still out of place and the cell lies over 0.5 eV above the perfect one. The kick is raised in strides of 20%, or more while no atom gets far, and the first stride that leaves damage is halved. Where an atom first went over 1.8 bonds and came back, at under two thirds of the threshold, the kicks 9.5% on either side are tried too. This is the bulk crystal, in which the next layer stops an atom that would leave a monolayer.", "limits": "The nuclei are classical and start at rest, with no thermal or zero-point motion, which would blur the threshold. The electrons stay in their lowest state without spin, so excited states and doping play no part. The cell as a whole is neutral, though a vacancy and an interstitial in it can take opposite charges. Damage counts as lasting if it's still there at the end, however small the barrier to its healing, so much of it may not survive at room temperature. A stronger kick doesn't always leave more damage, and a narrow window of damage can be missed between the kicks that were tried, or below them.", "tests_of_the_method": "The cell's size, the friction and the rules for ending a trajectory were tested without DFT, on 180 thresholds in eight classical models of Si, diamond, SiC, GaN, CdTe, quartz and MgO, against longer runs in cells of about 4,000 atoms with no friction, and with the damage relaxed in both. Of the thresholds for any damage, 60% were the same and 86% within 20%, but 8% differed by over a factor of 1.5, and those for a vacancy and an interstitial did about as well. In the same models a search in steps of 9.5% found a lower window of damage in a tenth of the cases, a median 30% lower. The PAW files' errors at short range are from two free atoms' energy in r²SCAN, in VASP at 400 eV, less that with all electrons, in PySCF. Of 24 relaxed vacancy–interstitial pairs that were drawn at random (in Al2O3, AlN, GaAs, Ge, MgO, Si3N4, SiC, SiGe, SiO2), and run for 0.5 ps at about 250 K, 24 lasted. ", "lab_check": "In crystals of this sort these thresholds haven't been checked against measurements. In oxides, the same method's least thresholds for O came out 60% and 72% under two measured ones.", "crystal_in_r²SCAN": {"name": "WS2 (2H structure)", "axes_in_which_directions_are_indexed_Å": {"a": [3.173, 0.0, 0.0], "b": [-1.587, 2.748, 0.0], "c": [0.0, 0.0, 12.453]}, "volume_per_atom_Å³": 18.1, "masses_Da": {"W": 183.84, "S": 32.06}, "shortest_distance_between_the_supercell's_images_Å": 15.0, "the_struck_atom's_bonds_Å": {"W": [2.41, 2.41, 2.41]}, "note": "The cell, and so its axes and volume, are r²SCAN+rVV10's.", "the_struck_atom's_Bader_charge": -0.68, "mean_Bader_charges": {"W": 1.37, "S": -0.68}}, "direction": {"name": "random direction 4, along [−0.11 −0.89 1 −0.55], 104° from pointing at a bonded neighbour", "unit_vector": [-0.058, -0.601, -0.797], "atoms_near_its_line": [{"element": "S", "ahead_Å": 2.93, "aside_Å": 2.09}, {"element": "S", "ahead_Å": 3.12, "aside_Å": 1.81}, {"element": "S", "ahead_Å": 4.68, "aside_Å": 1.09}]}, "threshold_displacement_energy_in_r²SCAN": {"for_any_lasting_damage": {"eV": 15.0, "between_eV": [14.3, 15.7]}, "for_a_vacancy_and_an_interstitial": {"eV": 15.0, "between_eV": [14.3, 15.7]}, "about": "Each is the middle of the two kicks that it lies between. The second needs an empty site: one that is left over when as many sites as possible are each given an atom of their own, within 0.8 of their shortest bond, or 0.65 for an atom of another element that has a nearer site. The second is usually sought up to three times the first, or 153 eV. The first also counts switched bonds and swapped atoms, if they cost over 0.5 eV. Either counts damage among any of the crystal's elements, and not only the struck one."}, "kicks_tried_in_r²SCAN": [{"kick_eV": 6.91, "outcome": "no damage: the crystal healed", "farthest_move_of_the_struck_atom_Å": 1.73, "most_kinetic_energy_of_another_atom_eV": 1.2, "fs": 218, "steps": 68, "drift_in_energy_as_percent_of_the_kick": 0.2}, {"kick_eV": 8.29, "outcome": "no damage: the crystal healed", "farthest_move_of_the_struck_atom_Å": 2.33, "most_kinetic_energy_of_another_atom_eV": 1.3, "fs": 365, "steps": 109, "drift_in_energy_as_percent_of_the_kick": 0.9}, {"kick_eV": 9.95, "outcome": "no damage: the crystal healed", "farthest_move_of_the_struck_atom_Å": 2.7, "most_kinetic_energy_of_another_atom_eV": 0.7, "fs": 318, "steps": 97, "drift_in_energy_as_percent_of_the_kick": 0.4}, {"kick_eV": 11.9, "outcome": "no damage: the crystal healed", "farthest_move_of_the_struck_atom_Å": 4.51, "most_kinetic_energy_of_another_atom_eV": 1.0, "fs": 1045, "steps": 234, "drift_in_energy_as_percent_of_the_kick": -1.2}, {"kick_eV": 14.3, "outcome": "no damage: the crystal healed", "farthest_move_of_the_struck_atom_Å": 4.84, "most_kinetic_energy_of_another_atom_eV": 0.8, "fs": 706, "steps": 183, "drift_in_energy_as_percent_of_the_kick": 1.0}, {"kick_eV": 15.7, "outcome": "damage (empty sites: 1 S; atoms between sites or sharing one: 2 S)", "farthest_move_of_the_struck_atom_Å": 5.49, "most_kinetic_energy_of_another_atom_eV": 2.1, "stored_energy_eV": 7.23, "fs": 632, "steps": 158, "drift_in_energy_as_percent_of_the_kick": -2.9}, {"kick_eV": 17.2, "outcome": "damage (empty sites: 1 S; atoms between sites or sharing one: 2 S)", "farthest_move_of_the_struck_atom_Å": 5.57, "most_kinetic_energy_of_another_atom_eV": 3.6, "stored_energy_eV": 7.23, "fs": 889, "steps": 221, "drift_in_energy_as_percent_of_the_kick": -1.7}], "course_of_the_weakest_damaging_kick_in_r²SCAN": {"kick_eV": 15.7, "columns": ["fs", "the struck atom's distance from its site, Å", "its kinetic energy, eV", "the cell's potential energy, eV"], "rows": [[3.49, 0.34, 15.04, 0.66], [5.87, 0.56, 14.15, 1.56], [8.33, 0.78, 13.09, 2.6], [12.22, 1.12, 11.44, 4.23], [17.84, 1.56, 9.44, 6.18], [27.2, 2.23, 7.76, 7.77], [40.21, 2.99, 3.77, 11.51], [58.05, 3.45, 1.55, 11.4], [88.18, 3.77, 1.61, 10.25], [131.73, 4.87, 1.35, 12.2], [201.05, 5.33, 0.24, 11.76], [294.48, 5.26, 0.76, 10.45], [442.03, 5.35, 0.95, 10.47]], "highest_potential_energy": {"eV": 12.46, "as_percent_of_the_kick": 79, "fs": 108.1, "the_struck_atom's_distance_from_its_site_Å": 4.23}, "most_kinetic_energy_of_another_atom": {"element": "S", "eV": 2.07, "fs": 81.7}, "closest_approaches_Å": {"S–S": 1.74, "S–W": 1.98, "W–W": 2.93}, "error_of_the_PAW_files_for_two_free_atoms_that_close_as_percent_of_the_kick": {"S–S": -0.9, "S–W": 0.0}}, "what_it_leaves_in_r²SCAN": {"kick_eV": 15.7, "the_struck_atom_ends": "sharing a site of S with an atom of S, 5.1 Å from its start", "empty_sites": [{"element": "S", "from_the_struck_atom's_site_Å": 0.0}], "atoms_out_of_place": 2, "those_atoms": [{"atom": "the struck S (number 2)", "moved_Å": 5.09, "nearest_site": "S", "from_that_site_Å": 0.97, "from_the_nearest_empty_site_or_its_periodic_image_Å": 5.09, "shares_that_site_with_number": 87, "neighbours_Å": [["S", 1.95], ["W", 2.42], ["W", 2.42]]}, {"atom": "another S (number 87)", "moved_Å": 1.22, "nearest_site": "S", "from_that_site_Å": 1.22, "from_the_nearest_empty_site_or_its_periodic_image_Å": 4.09, "shares_that_site_with_number": 2, "neighbours_Å": [["S", 1.95], ["W", 2.46]]}], "atoms_that_took_a_like_atom's_site": 0, "stored_energy_eV": 7.23, "stored_as_percent_of_the_kick": 46}, "energies_by_method": {"about": "Single points in VASP, without spin, on the r²SCAN structures from the kick of 15.7 eV, each less the perfect cell's energy in the same method. They show how far the methods agree on the energies behind the threshold, and aren't thresholds themselves.", "potential_energy_of_its_highest_frame": {"r²SCAN": {"eV": 12.46}, "PBEsol": {"eV": 11.54, "percent_over_r²SCAN": -7.4}, "RPBE": {"eV": 11.82, "percent_over_r²SCAN": -5.1}, "HSE06": {"eV": 12.9, "percent_over_r²SCAN": 3.5}, "with_other_settings": {"r²SCAN on four k-points": {"eV": 12.44, "percent_over_r²SCAN": -0.1}}, "the_methods_agree_on_its_sign": true}, "energy_stored_in_the_relaxed_damage": {"r²SCAN": {"eV": 7.23}, "PBEsol": {"eV": 6.67, "percent_over_r²SCAN": -7.7}, "RPBE": {"eV": 6.94, "percent_over_r²SCAN": -4.0}, "HSE06": {"eV": 7.2, "percent_over_r²SCAN": -0.3}, "with_other_settings": {"r²SCAN on four k-points": {"eV": 7.22, "percent_over_r²SCAN": -0.1}}, "the_methods_agree_on_its_sign": true}, "spin": "In r²SCAN, a start from parallel moments on the atoms around the damage finds no lower state with spin."}, "projectiles_from_r²SCAN's_threshold_for_any_damage": {"about": "The least energy with which each could hand a free atom of this element 15.0 eV, in one head-on collision. These aren't a real ion's thresholds: it loses energy on its way in and pushes on several atoms at once, but in a compound can hand on more by way of another element's atom.", "ions_eV": {"H": 127.0, "He": 38.0, "B": 19.9, "F": 16.1, "Ar": 15.2, "As": 17.9, "Xe": 23.8}, "electron_keV": 185.0}, "structures": {"about": "Lengths are in Å, positions are Cartesian, and atoms are counted from 0.", "primitive_cell": {"symbols": ["W", "W", "S", "S", "S", "S"], "cell": [[3.1731, 0.0, 0.0], [-1.5865, 2.748, 0.0], [0.0, 0.0, 12.4532]], "positions": [[0.0, 1.832, 3.1133], [1.5865, 0.916, 9.3399], [0.0, 1.832, 7.7764], [1.5865, 0.916, 4.6768], [1.5865, 0.916, 1.5498], [0.0, 1.832, 10.9034]]}, "struck_atom_of_the_primitive_cell": 2, "supercell_in_primitive_vectors": [[3, 2, -1], [2, 3, 1], [5, 0, 0]], "struck_atom_of_the_supercell": {"number": 2, "starts_at": [0.0, 1.832, 7.779]}, "supercell_after_the_kick_of_15.7_eV": {"symbols": ["W", "W", "S", "S", "S", "S", "W", "W", "S", "S", "S", "S", "W", "W", "S", "S", "S", "S", "W", "W", "S", "S", "S", "S", "W", "W", "S", "S", "S", "S", "W", "W", "S", "S", "S", "S", "W", "W", "S", "S", "S", "S", "W", "W", "S", "S", "S", "S", "W", "W", "S", "S", "S", "S", "W", "W", "S", "S", "S", "S", "W", "W", "S", "S", "S", "S", "W", "W", "S", "S", "S", "S", "W", "W", "S", "S", "S", "S", "W", "W", "S", "S", "S", "S", "W", "W", "S", "S", "S", "S", "W", "W", "S", "S", "S", "S", "W", "W", "S", "S", "S", "S", "W", "W", "S", "S", "S", "S", "W", "W", "S", "S", "S", "S", "W", "W", "S", "S", "S", "S", "W", "W", "S", "S", "S", "S", "W", "W", "S", "S", "S", "S", "W", "W", "S", "S", "S", "S", "W", "W", "S", "S", "S", "S", "W", "W", "S", "S", "S", "S"], "cell": [[6.3462, 5.4959, -12.4532], [1.5865, 8.2439, 12.4532], [15.8654, 0.0, 0.0]], "positions": [[-0.02, 1.79, 3.14], [1.56, 1.0, 9.52], [-0.81, -2.31, 4.93], [1.66, 1.03, 4.66], [1.55, 0.88, 1.56], [0.0, 1.87, 11.07], [3.18, 1.85, 3.05], [4.77, 0.94, 9.39], [3.11, 1.85, 7.87], [4.77, 0.92, 4.6], [4.75, 0.91, 1.47], [3.21, 1.86, 11.0], [1.55, 4.55, 3.08], [3.17, 3.68, 9.4], [1.57, 4.51, 7.83], [3.16, 3.66, 4.63], [3.13, 3.66, 1.49], [1.58, 4.62, 10.95], [6.33, 1.82, 3.04], [7.96, 0.94, 9.34], [6.34, 1.85, 7.8], [7.9, 0.89, 4.61], [7.92, 0.9, 1.48], [6.39, 1.85, 10.91], [4.72, 4.55, 3.05], [6.36, 3.68, 9.35], [4.75, 4.58, 7.81], [6.31, 3.64, 4.62], [6.33, 3.66, 1.49], [4.79, 4.61, 10.92], [3.11, 7.28, 3.07], [4.77, 6.43, 9.35], [3.19, 7.33, 7.78], [4.7, 6.35, 4.62], [4.69, 6.37, 1.49], [3.19, 7.35, 10.9], [9.49, 1.81, 3.07], [11.15, 0.93, 9.34], [9.56, 1.85, 7.77], [11.05, 0.88, 4.63], [11.09, 0.91, 1.51], [9.55, 1.85, 10.89], [7.91, 4.56, 3.07], [9.55, 3.68, 9.33], [7.95, 4.59, 7.78], [9.48, 3.63, 4.64], [9.51, 3.65, 1.52], [7.96, 4.59, 10.9], [6.28, 7.25, 3.05], [7.95, 6.43, 9.34], [6.37, 7.35, 7.79], [7.88, 6.37, 4.64], [7.93, 6.39, 1.52], [6.37, 7.34, 10.9], [4.67, 10.02, 3.07], [6.37, 9.19, 9.36], [4.8, 10.11, 7.79], [6.19, 8.97, 4.65], [6.28, 9.11, 1.52], [4.77, 10.1, 10.9], [12.66, 1.8, 3.11], [14.38, 0.98, 9.44], [12.82, 1.85, 7.82], [14.24, 0.87, 4.69], [14.25, 0.86, 1.57], [12.72, 1.84, 10.94], [11.07, 4.56, 3.11], [12.74, 3.67, 9.37], [11.16, 4.58, 7.79], [12.65, 3.63, 4.67], [12.66, 3.64, 1.55], [11.13, 4.59, 10.9], [9.49, 7.31, 3.12], [11.13, 6.42, 9.34], [9.54, 7.36, 7.79], [11.07, 6.38, 4.68], [11.07, 6.39, 1.56], [9.54, 7.33, 10.91], [7.8, 9.94, 3.16], [9.55, 9.19, 9.37], [7.97, 10.14, 7.84], [9.47, 9.13, 4.69], [9.46, 9.15, 1.58], [7.95, 10.09, 10.94], [6.18, 12.78, 3.16], [7.97, 11.97, 9.43], [6.44, 12.93, 7.85], [8.78, 12.32, 5.45], [7.92, 11.89, 1.78], [6.35, 12.87, 10.96], [14.24, 4.55, 3.12], [15.89, 3.61, 9.44], [14.35, 4.52, 7.82], [15.84, 3.64, 4.67], [15.81, 3.61, 1.56], [14.31, 4.6, 10.94], [12.65, 7.3, 3.12], [14.31, 6.41, 9.34], [12.72, 7.34, 7.78], [14.24, 6.38, 4.67], [14.23, 6.37, 1.55], [12.72, 7.34, 10.9], [11.07, 10.07, 3.14], [12.72, 9.18, 9.35], [11.12, 10.13, 7.82], [12.67, 9.14, 4.67], [12.63, 9.13, 1.55], [11.14, 10.08, 10.94], [9.62, 12.86, 3.21], [11.14, 11.94, 9.43], [9.55, 12.97, 7.98], [11.27, 11.91, 4.66], [11.07, 11.88, 1.56], [9.56, 12.86, 11.03], [15.82, 7.29, 3.09], [17.46, 6.42, 9.35], [15.89, 7.33, 7.78], [17.41, 6.38, 4.65], [17.38, 6.37, 1.52], [15.89, 7.35, 10.9], [14.24, 10.05, 3.08], [15.89, 9.17, 9.33], [14.29, 10.1, 7.79], [15.82, 9.14, 4.64], [15.8, 9.11, 1.51], [14.31, 10.09, 10.9], [12.72, 12.81, 3.04], [14.31, 11.93, 9.35], [12.7, 12.85, 7.83], [14.28, 11.9, 4.62], [14.26, 11.86, 1.48], [12.75, 12.85, 10.95], [17.39, 10.04, 3.06], [19.06, 9.18, 9.33], [17.48, 10.09, 7.77], [18.95, 9.11, 4.63], [18.97, 9.11, 1.51], [17.48, 10.09, 10.89], [15.83, 12.8, 3.04], [17.48, 11.93, 9.33], [15.88, 12.84, 7.78], [17.38, 11.88, 4.61], [17.39, 11.86, 1.47], [15.91, 12.84, 10.9], [18.94, 12.8, 3.04], [20.66, 11.94, 9.35], [19.08, 12.85, 7.78], [20.39, 11.87, 4.64], [20.56, 11.87, 1.51], [19.06, 12.84, 10.89]]}}, "run_times": ["r²SCAN+rVV10 relaxation of the crystal's own cell in VASP (6 atoms): 355 s on 16 vCPUs (AMD EPYC).", "r²SCAN relaxation in VASP (150 atoms): 372 s on 32 vCPUs (AMD EPYC).", "a leg of a r²SCAN trajectory in VASP, 9 runs (150 atoms): 2,648 to 7,277 s each on 32 vCPUs (AMD EPYC, Intel Xeon).", "r²SCAN relaxation after a trajectory, in VASP, 2 runs (150 atoms): 433 to 878 s each on 32 vCPUs (AMD EPYC).", "single points in VASP (r²SCAN, PBEsol, RPBE), 3 runs (150 atoms): 158 to 391 s each on 32 vCPUs (AMD EPYC).", "single point in VASP (r²SCAN), 4 runs (150 atoms): 252 to 930 s each on 32 vCPUs (AMD EPYC).", "single points in VASP (r²SCAN, HSE06), 3 runs (150 atoms): 2,380 to 2,917 s each on 32 vCPUs (AMD EPYC, Intel Xeon).", "r²SCAN single point in VASP, with Bader's charges by critic2 (150 atoms): 208 s on 32 vCPUs (Intel Xeon)."]}